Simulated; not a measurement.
{"series": "CH2* → CH* + H* on IrSi(011)", "what_changes": "the layer that covers the face", "about": "These values are gathered from the members' own records, and the series may have further members that aren't given here. A pair of members is compared in the methods that have both. The methods disagree on it if two put it in opposite orders, each by more than any stated margin, and it's otherwise too close to tell if one is within that margin. Signs are counted likewise. A percentage is null where the mean size is within the margin. Agreement between methods doesn't show that they're right.", "quantities": [{"quantity": "the top above the reactants, in eV", "methods_and_checks": ["Plane-wave PAW DFT. rev-vdW-DF2 made the structures and vibrations, from starts that learned potentials proposed, and r²SCAN+rVV10, optB88-vdW and RPBE are single points on those structures. optB88-vdW is close kin to rev-vdW-DF2, so their agreement shows little. RPBE has no dispersion, so it binds large fragments too weakly, to the slab and to each other. A star marks what is adsorbed. Energies are electronic, with no zero-point energy unless they say so. PET-MAD ran with D3 dispersion. A covered cell keeps its whole layer, and no barrier to getting through that is counted. Against 15 barriers of small molecules on Ru, Rh, Ir and NiAl, derived from measurements (three are those of functionals that match molecular beams, one of them RPBE), the mean absolute error was 0.41 eV (46% of the mean size) in rev-vdW-DF2, 0.50 (55%) in r²SCAN+rVV10, 0.35 (39%) in optB88-vdW and 0.16 (18%) in RPBE. On average rev-vdW-DF2 put the 7 from the gas 0.56 eV (77%) too low, the 5 splittings on the surface 0.29 eV (31%) too low and the 3 recombinations 0.28 eV (22%) too high. In rev-vdW-DF2, 29 differences between them of over 0.2 eV (0.87 on average) were 58% off, and 86% had the right sign. So rev-vdW-DF2 missed our pass mark (0.2 eV and 25%, with differences under 50% off and 85% right in sign). RPBE met it. Trends between faces are barely tested. No measured case had a halogen, a precursor or a large ligand, or was on Mo or a silicide. That check is of clean faces. Among spectators only two values were checked, water's binding among O on Ru and CO's barrier to burning among O on Rh (with 0.44 of a layer, against the measured 0.5), and the mean absolute error was 0.18 eV (20% of the mean size) in rev-vdW-DF2, 0.33 (37%) in r²SCAN+rVV10, 0.18 (21%) in optB88-vdW and 0.27 (30%) in RPBE. These are too few for a pass."], "members": [{"member": "none", "rev-vdW-DF2": 1.2, "r²SCAN+rVV10": 1.27, "optB88-vdW": 1.28, "RPBE": 1.28}, {"member": "Si*, 12 in the cell, or 7.6 a nm²", "rev-vdW-DF2": 1.29, "r²SCAN+rVV10": 1.36, "optB88-vdW": 1.35, "RPBE": 1.44}], "agreement": {"margin": 0.05, "all methods but RPBE": {"on_each_member's_sign": {"agree": 2, "disagree": 0}, "on_each_pair's_order": {"agree": 1, "disagree": 0}}, "all methods": {"on_each_member's_sign": {"agree": 2, "disagree": 0}, "on_each_pair's_order": {"agree": 1, "disagree": 0}}, "r²SCAN+rVV10 against rev-vdW-DF2": {"on_each_member's_sign": {"agree": 2, "disagree": 0}, "on_each_pair's_order": {"agree": 1, "disagree": 0}, "mean_difference": 0.07, "mean_absolute_difference_as_percent_of_the_mean_size": 5.6, "mean_absolute_difference_in_changes_between_members_as_percent_of_their_mean_size": 0.0}, "optB88-vdW against rev-vdW-DF2": {"on_each_member's_sign": {"agree": 2, "disagree": 0}, "on_each_pair's_order": {"agree": 1, "disagree": 0}, "mean_difference": 0.07, "mean_absolute_difference_as_percent_of_the_mean_size": 5.6, "mean_absolute_difference_in_changes_between_members_as_percent_of_their_mean_size": 22.2}, "RPBE against rev-vdW-DF2": {"on_each_member's_sign": {"agree": 2, "disagree": 0}, "on_each_pair's_order": {"agree": 1, "disagree": 0}, "mean_difference": 0.115, "mean_absolute_difference_as_percent_of_the_mean_size": 9.2, "mean_absolute_difference_in_changes_between_members_as_percent_of_their_mean_size": 77.8}}}]}